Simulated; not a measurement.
{"formula": "Rb3Tl2AgCl6", "space_group": "C2/m", "property": "spin–orbit splittings at the band edges", "method": {"name": "r²SCAN with spin–orbit coupling", "program": "dft", "known_error": "In our tests on 11 semiconductors with no atom heavier than tellurium, r²SCAN's split-off energies were typically 5% under the measured ones (in Carrier and Wei, arXiv:cond-mat/0403409), while its gaps are usually too narrow, and its spin splittings have had only one test against measurement (Sakano et al., arXiv:1205.3005)."}, "notes": ["The bands, and so the gap, were made self-consistent with spin–orbit coupling, with no atom moved.", "The crystal has an inversion, which with time reversal keeps every level twofold, so no band's spins are split.", "Coordinates of k are in the reciprocal axes of the conventional cell.", "The remaining notes are on the crystal's structure and ground state.", "r²SCAN+rVV10 puts Cu's and Ag's filled d levels too high, so such a compound's gap is typically 1 to 2 eV too narrow, and can close.", "With spin–orbit coupling a gap in r²SCAN+rVV10 is usually too narrow, so it needn't be nearer the real one than the gap without."], "caution": "The crystal's structure or ground state is in some doubt; see the notes after the results.", "values": {"r²SCAN_gap_without_the_coupling_eV": 3.82, "r²SCAN_gap_with_the_coupling_eV": 3.62, "valence_top_at": "near k = (0.46, 0.04, −0.25)", "conduction_bottom_at": "zone-boundary point k = (0, 0, 0.5)", "valence_spin_splitting_meV": 0, "valence_spin_splitting_coefficient_α_eV_Å": 0, "conduction_spin_splitting_meV": 0, "conduction_spin_splitting_coefficient_α_eV_Å": 0}, "structure": {"cell": {"a": 7.821, "b": 13.489, "c": 7.54, "beta": 110.35}, "sites": [["Rb", "2a", 0, 0, 0], ["Rb", "4g", 0, 0.3251, 0], ["Tl", "4h", 0, 0.1635, 0.5], ["Ag", "2d", 0, 0.5, 0.5], ["Cl", "4i", 0.2733, 0, 0.7336], ["Cl", "8j", 0.2738, 0.1526, 0.2756]], "relaxed_in": "r²SCAN+rVV10", "starting_structure": "a calculated one from the Alexandria database"}, "ground_state": {"method": "r²SCAN+rVV10", "program": "dft", "energy_above_hull_meV_per_atom": 53, "magnetic_order": "none"}, "notes_on_the_results": {"notes": ["Without the coupling, neither edge is a threefold level that lies clear of the other bands, so no split-off energy is given.", "The remaining notes are on the crystal's structure and ground state.", "The crystal's relaxation moved far from the starting structure."]}, "run_times": {"this_property": ["r²SCAN single point, 2 runs (12 atoms): 9 s (3×3×3 k-mesh) and 26 s (5×5×5 k-mesh) on 4 vCPUs (Intel Xeon).", "r²SCAN single point with band energies (12 atoms, 3×3×3 k-mesh, bands at 81 k-points): 10 s on 16 vCPUs (Intel Xeon).", "r²SCAN single point with band energies (12 atoms, 3×3×3 k-mesh, bands at 36 k-points): 15 s on 4 vCPUs (Intel Xeon).", "r²SCAN+SOC single point with band energies (12 atoms, 3×3×3 k-mesh, with a search for the band edges over many further k-points): 8 s on 16 vCPUs (AMD EPYC).", "Together these used 8.1 vCPU-minutes."]}}